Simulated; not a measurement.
{"formula": "CuSCN", "space_group": "R3m", "property": "point defect", "of": {"defect": "P on S's site"}, "method": {"name": "r²SCAN supercell at one k-point, searched from several starting structures in PBEsol, corrected for its size, and set against HSE06's band edges", "program": "VASP 6.6.1, with our DFT code for the band edges and the permittivity, and pydefect 0.10.1 for the correction", "known_error": "Twenty-four acceptors' levels were 0.26 eV from measured ones on average, and mostly too deep; formation energies were 0.5 eV off for Schottky and Frenkel pairs, nearly all in halides, and a like calculation of neutral oxygen vacancies was 0.8 eV off."}, "notes": ["Charges from +3 to −1 were calculated, in a supercell of 48 atoms whose images lie 9.6 Å apart. There, at one mean-value k-point, away from Γ, VASP relaxed 14 defect structures with PBEsol, and then, with r²SCAN, the best at each charge that the defect held. A relaxation stops, often at its first step in the second functional, once it is predicted to gain under 4 meV more in the first or 8 meV in the second, and that gain is counted. One that runs out of steps may have up to 50 meV left. The size correction (after Kumagai and Oba) uses a static permittivity of 4.8 to 6.4 by axis.", "The remaining notes are on the crystal's structure and ground state.", "r²SCAN puts Cu's and Ag's filled d levels too high, so such a compound's gap is typically 0.6 to 1.1 eV too narrow, and can close."], "caution": "Some of these results are doubtful; see the notes after them.", "structure": {"cell": {"a": 3.788, "c": 16.377}, "sites": [["Cu", "3a", 0, 0, 0], ["C", "3a", 0, 0, 0.1862], ["N", "3a", 0, 0, 0.115], ["S", "3a", 0, 0, 0.2876]], "relaxed_in": "r²SCAN", "starting_structure": "a calculated one from the Materials Project"}, "values": {"host_band_gap_eV": 3.42, "stable_charges": [0, -1], "transition_levels": [{"charges": "0/-1", "above_valence_band_eV": 1.15, "below_conduction_band_eV": 2.27}], "formation_energy_with_fermi_level_at_valence_band_top_eV": {"+1": 2.43, "0": 1.46, "-1": 2.62}, "formation_energy_with_fermi_level_in_mid_gap_eV": 0.91, "growth_for_these_energies": {"chemical_potentials_from_elements_at_0_K_eV": {"P": -1.12, "S": -0.42}, "in_equilibrium_with": ["the phases into which the crystal would decompose, in its place", "solid CuS from our own calculations", "solid Cu₃S₂ (structure by analogy)", "solid P₃N₅ from the Materials Project"]}, "unpaired_electrons": {"0": 1, "-1": 0}, "capture_of_a_carrier": {"charge_before": 0, "captures": "electron", "zero_phonon_line_eV": 2.27, "relaxation_energy_eV": 0.1, "mean_phonon_energy_meV": null, "huang_rhys_factor": null, "classical_barrier_to_nonradiative_capture_eV": null, "emission_peak_if_radiative_eV": 2.17, "emission_width_at_300_K_eV": 0.17}}, "ground_state": {"method": "r²SCAN", "program": "our DFT code", "energy_above_hull_meV_per_atom": 286, "magnetic_order": "none"}, "notes_on_the_results": {"notes": ["Aligned by the mean electrostatic potential, HSE06's valence-band top lies 0.64 eV below r²SCAN's, and its conduction-band bottom 0.37 eV above r²SCAN's, whose gap is 2.41 eV with the supercell's settings. Unless it is said below, a deep level stays put while those edges move, so its depth changes by that edge's shift.", "At a charge of −1, it has 1 C at 1.72 Å and 3 Cu at 2.21 Å, where S had 1 C at 1.66 Å and 3 Cu at 2.31 Å. At a charge of 0, with one unpaired electron and 59% of the atoms' spin on three Cu, one P and one N, it has 1 C at 1.72 Å and 3 Cu at 2.20 to 2.25 Å, where S had 1 C at 1.66 Å and 3 Cu at 2.31 Å.", "By these energies the crystal can't form from N₂ at 1000 K and 1 bar (−1.03 eV for N), so, of the growths that its competing phases allow, the one that needs the least of that gas is taken, whether or not it is the best. These energies put the crystal 282 meV per atom above its competing phases of other formulas, so it is taken as level with them, which narrows the chemical potentials' range or fixes them.", "At a charge of 0 the defect can capture an electron from the conduction-band bottom, which frees 2.27 eV. The atoms then move, by 1.6 amu^½ Å in mass-weighted distance, and give 0.10 eV to phonons, so the emission peaks at 2.17 eV. Of that relaxation, 0.05 eV is the correction for the cell's size, mostly for the ions' polarisation beyond it. The motion and its forces are only those within the cell. They relax too little within the cell for the phonons' energy to be told from noise, but by a classical estimate the band is 0.17 eV wide at half its height at 300 K. As it came, that energy is 68 meV, for a Huang–Rhys factor of 1.5, which is only for information. The two states' parabolas cross 11.9 eV up, which is the classical barrier to capture without light. Any error in HSE06's gap passes into these energies. With so little relaxation the barrier can't be told from noise either. The electron is taken from its band's edge, though by this method it first traps itself in this crystal, by 0.71 eV, which would lower the zero-phonon line by as much. In our tests in GaN, this method's emission peaks were 0.15 to 0.9 eV too low.", "These further numbers aren't settled. At a charge of 0 the search for a trapped hole found one that is bound by 1.03 eV, but only 22% of it lies on its leading atom. The distortion that traps the hole costs 0.12 eV, so that its light would peak at 2.28 eV.", "With the Fermi level at the valence-band top, the formation energy is 4.82 eV at a charge of +3 and 3.39 eV at +2. By these runs those charges are never stable, and in a larger cell the defect may not keep them.", "With the Fermi level less than 0.80 eV below the conduction-band bottom its energy is below zero, so it would form until it had pushed the Fermi level back. No growth is in equilibrium with so unstable a crystal. Its own atoms' chemical potentials are on average 0.28 eV higher than those that are used, and one element's may be many times that, which would shift the formation energies, but not the levels.", "At a charge of +1, where it isn't stable, the last carriers may be the band's own, which only so small a cell holds near the defect. Only the nearest neighbours are listed, so longer bonds may be left out. HSE06 often makes so wide a gap too narrow, by a few tenths of an eV or, in the widest, by over 2 eV, so levels may lie further from one edge or both than is given, and one just inside the true gap may be missed. The edges' error also passes into the formation energies of charged states, and of those with a shallow or localised carrier."]}, "run_times": {"this_property": ["Our DFT code, r²SCAN single point (4 atoms, 196 k-points): 5 s on 4 vCPUs (Intel Xeon Platinum 8259CL).", "Our DFT code, HSE06 single point with band energies (4 atoms, 196 k-points, bands at 1 k-point): 9 s on 16 vCPUs (AMD EPYC).", "Our DFT code, r²SCAN single point with band energies (4 atoms, 320 k-points, bands at 4 k-points): 3 s on 4 vCPUs (Intel Xeon 6975P-C).", "Our DFT code, r²SCAN DFPT Γ-point phonons, permittivity and Born charges with their ground state (4 atoms, 196 k-points, further k-points of its own for the field's response): 38 s on 4 vCPUs (Intel Xeon Platinum 8259CL).", "pydefect, finite-size charge corrections, 22 runs: 2 to 3 s each on 4 vCPUs, summing to 53 s.", "Its runs, timed or not, include those on the perfect crystal, and any on an element, but not those behind its hull of competing phases."]}}